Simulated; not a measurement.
{"formula": "Ba(N3)2", "space_group": "P2_1/m", "property": "quasiparticle band gap", "method": {"name": "G₀W₀ from r²SCAN, without phonons or spin–orbit coupling, but for the values that name the coupling", "program": "dft", "known_error": "In our tests on 44 semiconductors without heavy atoms, none an oxide, G₀W₀ from r²SCAN missed the measured band gap by 0.15 eV on average, and was more often too wide."}, "notes": ["For the gap with spin–orbit coupling, each band edge is moved as the coupling moves it in r²SCAN.", "Excitons absorb light below this gap: by some tens of meV in a covalent semiconductor, by up to several tenths of an eV in an oxide, and by 1 to 4 eV where molecular ions or separate groups, such as NO₂⁻ or VO₄³⁻, hold them.", "The DFT code gives the quasiparticle levels, and our own scripts extrapolate them in plane waves and k-points and interpolate them onto a denser mesh of k-points.", "Coordinates of k are in the reciprocal axes of the conventional cell.", "The remaining notes are on the crystal's structure and ground state.", "r²SCAN makes azides too stable beside N₂. So an azide can seem stable though the real one would release energy by giving off N₂."], "caution": "Some of these results are doubtful; see the notes after them.", "values": {"band_gap_eV": 6.9, "gap_type": "direct, or nearly so", "valence_top_at": "Γ", "conduction_bottom_at": "Γ", "least_direct_gap_eV": 6.9, "numerical_error_eV": 0.07, "quasiparticle_weight_at_valence_top": 0.8, "quasiparticle_weight_at_conduction_bottom": 0.83, "gap_between_the_same_states_in_r²SCAN_eV": 4.26, "gap_between_the_same_states_with_bare_exchange_eV": 11.8, "band_gap_with_spin_orbit_eV": 6.9, "least_direct_gap_with_spin_orbit_eV": 6.9}, "structure": {"cell": {"a": 5.451, "b": 4.389, "c": 9.632, "beta": 99.26}, "sites": [["Ba", "2e", 0.1723, 0.25, 0.2174], ["N", "2e", 0.1384, 0.25, 0.9033], ["N", "2e", 0.3506, 0.25, 0.8923], ["N", "2e", 0.5613, 0.25, 0.8838], ["N", "2e", 0.709, 0.25, 0.3342], ["N", "2e", 0.7423, 0.25, 0.4576], ["N", "2e", 0.7752, 0.25, 0.5813]], "relaxed_in": "r²SCAN", "starting_structure": "a measured one from the Crystallography Open Database"}, "ground_state": {"method": "r²SCAN", "program": "dft", "energy_above_hull_meV_per_atom": 65, "band_gap_eV": 4.26, "magnetic_order": "none"}, "notes_on_the_results": {"notes": ["Other k-points, in another valley or along a flat band, lie so near an edge in energy that whether the gap is direct is too close to tell. Taken at face value, the valence band is about as high at the zone-boundary point k = (0, 0, 0.5) as at Γ.", "On 32 k-points, with the screening and the empty bands cut off at 100 eV, G₀W₀'s gap is an unconverged 6.64 eV. Extrapolating the mesh, from 16 and 32 points, changes that by −0.01 eV. Extrapolating the basis, by runs with harder PAW files and cutoffs of up to 260 eV on a coarser mesh, and by a remainder that is fitted to higher cutoffs in small cells, changes it by +0.27 eV. The numerical error is about ±0.07 eV, mostly from the basis.", "Spin–orbit coupling changes r²SCAN's gap by under 0.02 eV."]}, "run_times": {"this_property": ["G₀W₀@r²SCAN quasiparticle energies with their ground state, 4 runs (14 atoms): from 12 s (4 k-points, 556 bands, 100 eV screening cutoff) to 44 s (4 k-points, 1,135 bands, 165 eV screening cutoff) on 4 vCPUs (AMD EPYC), summing to 1.9 min.", "G₀W₀@r²SCAN quasiparticle energies with their ground state, 2 runs (14 atoms): 25 s (32 k-points, 556 bands, 100 eV screening cutoff) and 33 s (4 k-points, 2,205 bands, 260 eV screening cutoff) on 16 vCPUs (AMD EPYC).", "r²SCAN single point with band energies (14 atoms, 48 k-points, bands at 10 k-points): 9 s on 4 vCPUs (AMD EPYC).", "r²SCAN+SOC single point with band energies (14 atoms, 48 k-points, with a search for the band edges over many further k-points): 10 s on 16 vCPUs (AMD EPYC).", "Together these used 26 vCPU-minutes."]}}